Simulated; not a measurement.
{"title": "HF breaking the Si–Si back bond of (*Ge)(*Si)SiF₂, on Si₀.₅Ge₀.₅(100)-(2×1), with one F on each dimer atom (after 1 F₂), at site 2", "sort": "cleavage of a back bond", "process": "chemical etching, by neutral molecules or atoms in a vacuum, with no ions, light or solvent", "equation": "(*Ge)(*Si)SiF₂ + HF(g) → (*Ge)SiF₃ + *SiH", "notation": "A star marks an atom that is bound to the rest of the solid, a dot a dangling bond, and (g) one molecule or atom in the gas.", "surface": "Si₀.₅Ge₀.₅(100)-(2×1), with one F on each dimer atom. It was made from the H-ended face, with F in place of each H. The surface had already been through (*Ge)(*GeF)(*Si)SiF + F₂(g) → (*Ge)(*Si)SiF₂ + *GeF₂. Each earlier step gave the lowest such product that a search found, whatever its barrier.", "molecules": ["HF, hydrogen fluoride"], "series": [{"series": "A molecule breaks one of a surface atom's bonds (the proton's relay: none; the surface: Si₀.₅Ge₀.₅(100)-(2×1), with one F on each dimer atom; the site: 2; the bond: to *Si (a back bond); the atom's end groups: F₂; the atom's bonds to the solid: 2; the earlier steps: 1 × F₂)", "what_changes": "the etchant", "here": "HF"}, {"series": "A molecule breaks one of a surface atom's bonds (the etchant: HF; the proton's relay: none; the surface: Si₀.₅Ge₀.₅(100)-(2×1), with one F on each dimer atom; the site: 2; the atom's end groups: F₂; the atom's bonds to the solid: 2; the earlier steps: 1 × F₂; the kind of bond: one to the solid)", "what_changes": "the bond", "here": "to *Si (a back bond)"}, {"series": "A molecule breaks one of a surface atom's bonds (the etchant: HF; the proton's relay: none; the atom's end groups: F₂; the atom's bonds to the solid: 2; the earlier steps: 1 × F₂; the kind of bond: one to the solid)", "what_changes": "the surface and its site, and where an atom has unlike bonds the one that breaks", "here": "Si₀.₅Ge₀.₅(100)-(2×1), with one F on each dimer atom; site 2; (*Ge)(*Si)SiF₂; bond to *Si (a back bond)"}, {"series": "A molecule breaks one of a surface atom's bonds (the etchant: HF; the proton's relay: none; the surface: Si₀.₅Ge₀.₅(100)-(2×1), with one F on each dimer atom; the site: 2; the atom's end groups at first: F; the kind of bond: one to the solid; the earlier steps' gas: F₂)", "what_changes": "the number of earlier steps on that atom, and where an atom has unlike bonds the one that breaks", "here": "1, (*Ge)(*Si)SiF₂, bond to *Si (a back bond)"}, {"series": "A molecule breaks one of a surface atom's bonds (the etchant: HX; the proton's relay: none; the surface: Si₀.₅Ge₀.₅(100)-(2×1), with one X on each dimer atom; the site: atom 49, (*Ge)(*Si)SiX₂; the bond: to *Si (a back bond); the atom's end groups: X₂; the atom's bonds to the solid: 2; the earlier steps: 1 × X₂)", "what_changes": "the halogen X", "here": "F"}], "method": {"slab": "The slab was cut from the bulk crystal, with 7 atomic layers and an H-capped back. The lowest 2 layers and their H are held. For this record DFT relaxed all but the 32 held atoms of the slab's 82 (Ge₂₈Si₂₈H₁₆F₁₀), in a periodic cell of 11.07 by 11.07 Å at 90° (1.22 nm²) that is 25 Å high. The cell's sides and the held atoms' places were set beforehand, with our DFT code, another plane-wave PAW code.", "dft": "Plane-wave PAW DFT in VASP 6.6.1, with a cutoff of 500 eV, a 2×2 mesh of k-points shifted from Γ by 0.5 and 0.5 of a step, Gaussian smearing of 0.01 eV and a dipole correction. Each gas is one molecule in a box, at the same cutoff. The PAW datasets are VASP's F_GW_new, Ge_GW, Ge_d, H_GW and Si, whose projectors are applied in real space on slabs. Of an element's two, the one with the d shell as valence is for its atoms in the bonds that the search named, those that leave, those bound to N, O or F before the step, and a gas's. Structures were converged on r²SCAN+rVV10's own forces, to 0.03 eV/Å unless a doubt says otherwise, by our optimiser, in which a learned potential only chooses the next point. Each energy is then a single point from a fresh start, with its total moment held at a whole number. Where a closed shell on a slab had orbitals that polarise easily, or a narrow gap, a start with opposed moments was tried too, and a triplet if that won, if the gap was narrow or, in r²SCAN+rVV10, if one atom had filled and empty levels close together. A molecule with a small gap was tried at other total moments. Other methods began from r²SCAN+rVV10's moments, and on a slab kept an open shell's total. The lowest state is given, and that search can miss a lower one. The values in HSE06-D3(BJ), rev-vdW-DF2 and RPBE are such single points on r²SCAN+rVV10's structures, and not those methods' own minima or saddles. RPBE has no dispersion term, so can put a state that dispersion binds, as it does a large adsorbed molecule, far too high. Short launches in RPBE start each run, seed its spins, and print the charges of r²SCAN+rVV10's orbitals, which they then hold still. Their energies and forces, of which VASP can warn, aren't used. HSE06's exact exchange is on VASP's coarser grid (PRECFOCK = Fast), which by an estimate puts about 1% of such cases off by 0.02 to 0.05 eV, or over 10% of a small value.", "search": "Paths were searched with the potential PET-MAD (PET-MAD-S 1.6, learned from r²SCAN without spin), with D3(BJ) added. From 1 choice of reacting atoms it relaxed 112 poses with the bonds half made, tried to climb from 16 of them to saddles, and drove the bonds from 10 other starts, and found 16 paths, repeats included. 2 of the lowest paths were then tried in DFT. Each saddle has a negative curvature in DFT, and was followed down on both sides. A lower path, or another reaction altogether, may exist. Any barrier between the gas and the path's start wasn't searched for in DFT. Beside those counts, a second search from 38 new starts, with another learned potential, offered DFT one further path. The lowest product was also sought by a second search, from new starts. ", "zero_point_terms": "They are harmonic, from the vibrations of 11 atoms at and around the reacting bonds, with all the others held. DFT's are from central differences of 0.03 Å, which soften the turning of an X–H, so that a free H₂'s or HF's reads up to about 200i cm⁻¹. "}, "known_errors": ["Where 17 saddles from the same search were set against experiments, mostly for small molecules on silicon and metals, r²SCAN+rVV10's energy from the gas was off by 0.38 eV on average (70% of their mean size), and too low in 16. Against seven measured activation energies of eliminations from silanes, halodisilanes and germanes in the gas, r²SCAN+rVV10 with zero-point terms was off by 0.18 eV on average (8%), and missed our mark on the changes between like reactions (0.28 eV off, or about 100% of their mean size). On those molecules ωB97M-V (7%) and CCSD(T) (5%) met our marks. The highest step of one atom's removal didn't predict the measured activation energies of eight whole etches of Si and SiO₂, and missed our mark. Three of those, all by halogens or their atoms, had a stage for which no path to a stable product was found, and the other five were off by 0.8 eV on average (about 80%). These checks, and any counts of repeated searches, are from calculations in our DFT code, another code. The quickest 26 of 28 steps that were searched afresh in both codes had the same sort of outcome, though in one a search found only a part of the path. Their r²SCAN+rVV10 barriers and other energies differed by a mean 0.018 eV (under 2%), and by at most 0.05 eV but for two reaction energies (0.13 and 0.28 eV), whose searches probably found different products. The other 2 weren't compared.", "In a random 44 steps with a whole barrier, a harder search from another seed moved that by a mean 0.04 eV (3%), and lowered no highest saddle by over 0.05 eV, but in two it found only a barrier 0.3 or 0.5 eV (5 or 48%) higher. Of eight with a partial or stray path, it lowered one by 1.05 eV (75% of those barriers' mean). Of 11 with no barrier, it gave a saddle in one. ", "Energies are electronic ones, extrapolated to no smearing, with no zero-point, thermal or entropy terms and no spin–orbit coupling. They hold for this slab and coverage, and the slab's size wasn't varied for this case.", "A surface that earlier steps prepared may not be in its lowest form. "], "doubts": ["The alloy is one random arrangement, with each layer half Ge and every dimer Si–Ge, whereas Ge gathers at a real face."], "reacting_bonds": {"mechanism_searched": "The reacting Si atom gains F, and the Si atom from which it parts gains H.", "site_and_mechanism": "directly", "bonds_to_form": ["Si49–F83", "Si42–H84"], "bonds_to_break": ["F83–H84", "Si49–Si42"]}, "outcome": "Two saddles were found on the path. On the way other bonds change, and later change back (in intermediate 1, F74–H84 formed; in intermediate 2, Ge50–F74 parted). A proton is held on the way by the surface's own F, so the surface helps this path as a base or a relay would. The proton first takes the F off a neighbouring Ge, and the highest saddle is the splitting of that HF, which puts the F back. ", "values": [{"quantity": "barrier", "definition": "The energy of saddle 2 less that of the path's start. It's the path's largest rise from a minimum to a later saddle.", "eV": {"r²SCAN+rVV10": 1.16, "HSE06-D3(BJ)": 1.31, "rev-vdW-DF2": 1.11, "RPBE": 1.07}, "agreement": "The slab's 3 methods with dispersion span 0.20 eV, or 17% of r²SCAN+rVV10's value.", "zero_point_term_to_add_eV": {"r²SCAN+rVV10": -0.13}}, {"quantity": "saddle's energy from the gas", "definition": "The energy of saddle 2 less that of the reactants apart. It's negative where the saddle lies below the gas's level.", "eV": {"r²SCAN+rVV10": 0.63, "HSE06-D3(BJ)": 0.92, "rev-vdW-DF2": 0.68, "RPBE": 1.08}, "agreement": "The slab's 3 methods with dispersion agree on the sign, and span 0.29 eV, or 46% of r²SCAN+rVV10's value. RPBE, without dispersion, has the same sign as r²SCAN+rVV10.", "zero_point_term_to_add_eV": {"r²SCAN+rVV10": -0.06}}, {"quantity": "reverse barrier", "definition": "The energy of saddle 2 less that of the path's end. It's the largest such rise on the way back from the path's end.", "eV": {"r²SCAN+rVV10": 1.94, "HSE06-D3(BJ)": 1.97, "rev-vdW-DF2": 1.78, "RPBE": 1.86}, "agreement": "The slab's 3 methods with dispersion span 0.19 eV, or 10% of r²SCAN+rVV10's value.", "zero_point_term_to_add_eV": {"r²SCAN+rVV10": -0.09}}, {"quantity": "adsorption energy", "definition": "The energy of the path's start less that of the reactants apart. It's negative where the gas binds, before it reacts. Only places near the reacting sites were searched.", "eV": {"r²SCAN+rVV10": -0.53, "HSE06-D3(BJ)": -0.39, "rev-vdW-DF2": -0.43, "RPBE": 0.02}, "agreement": "The slab's 3 methods with dispersion agree on the sign, and span 0.14 eV, or 26% of r²SCAN+rVV10's value.", "zero_point_term_to_add_eV": {"r²SCAN+rVV10": 0.08}}, {"quantity": "reaction energy", "definition": "The energy of the path's end less that of the reactants apart. It's negative where the step releases energy. The product is the minimum in which this path ends, and may not be the lowest.", "eV": {"r²SCAN+rVV10": -1.31, "HSE06-D3(BJ)": -1.06, "rev-vdW-DF2": -1.1, "RPBE": -0.77}, "agreement": "The slab's 3 methods with dispersion agree on the sign, and span 0.25 eV, or 19% of r²SCAN+rVV10's value. RPBE, without dispersion, has the same sign as r²SCAN+rVV10.", "zero_point_term_to_add_eV": {"r²SCAN+rVV10": 0.04}}], "rate_constants": {"about": "log₁₀ of rates in s⁻¹ over one saddle at one site, by harmonic transition-state theory. Each takes its method's energies, and r²SCAN+rVV10's quantum vibrations of the atoms that the zero-point terms cover, with those under 50 cm⁻¹ raised to that. The spread is that of the methods with dispersion. It isn't the whole error, since tunnelling, other paths, anharmonic motion and the other atoms' entropy are left out. None is given where a barrier is too low for the theory, or from a molecule that the method binds by under 3kT. They haven't been checked against measurements, and aren't rates of growth or etching.", "tables": [{"of": "From the gas over saddle 2. It's for a free site and an ideal gas at 1 Torr, and holds while adsorbed molecules mostly desorb again. None is given where they would mostly fill the site.", "rates": [{"celsius": 25, "log10_per_second": {"r²SCAN+rVV10": -6.6, "HSE06-D3(BJ)": -11.3, "rev-vdW-DF2": -7.3, "RPBE": -14.1}, "spread_in_decades": 4.7}, {"celsius": 250, "log10_per_second": {"r²SCAN+rVV10": -2.5, "HSE06-D3(BJ)": -5.2, "rev-vdW-DF2": -2.9, "RPBE": -6.8}, "spread_in_decades": 2.7}, {"celsius": 600, "log10_per_second": {"r²SCAN+rVV10": -0.2, "HSE06-D3(BJ)": -1.8, "rev-vdW-DF2": -0.4, "RPBE": -2.8}, "spread_in_decades": 1.6}]}, {"of": "From the path's start over saddle 2. The molecule can desorb instead, so this doesn't rank gases by how readily they react.", "rates": [{"celsius": 25, "log10_per_second": {"r²SCAN+rVV10": -4.7, "HSE06-D3(BJ)": -7.1, "rev-vdW-DF2": -3.8, "RPBE": null}, "spread_in_decades": 3.3}, {"celsius": 250, "log10_per_second": {"r²SCAN+rVV10": 2.9, "HSE06-D3(BJ)": 1.5, "rev-vdW-DF2": 3.4, "RPBE": null}, "spread_in_decades": 1.9}, {"celsius": 600, "log10_per_second": {"r²SCAN+rVV10": 6.9, "HSE06-D3(BJ)": 6.1, "rev-vdW-DF2": 7.2, "RPBE": null}, "spread_in_decades": 1.1}]}, {"of": "Backwards from the path's end over saddle 2.", "rates": [{"celsius": 25, "log10_per_second": {"r²SCAN+rVV10": -18.4, "HSE06-D3(BJ)": -18.9, "rev-vdW-DF2": -15.7, "RPBE": -17.0}, "spread_in_decades": 3.2}, {"celsius": 250, "log10_per_second": {"r²SCAN+rVV10": -4.8, "HSE06-D3(BJ)": -5.1, "rev-vdW-DF2": -3.2, "RPBE": -4.0}, "spread_in_decades": 1.9}, {"celsius": 600, "log10_per_second": {"r²SCAN+rVV10": 2.5, "HSE06-D3(BJ)": 2.3, "rev-vdW-DF2": 3.4, "RPBE": 3.0}, "spread_in_decades": 1.1}]}]}, "notes": ["Where two minima follow each other on the path, the saddle between them wasn't located. They can differ in conformation or in bonding.", "No saddle was located between the path's start and intermediate 1. But a chain of 26 DFT points joins them, in steps of at most 0.45 Å for an atom and 0.15 Å for a bond, and in r²SCAN+rVV10 its top lies at -0.14 eV, against +0.63 eV for saddle 2.", "No saddle was located between intermediate 2 and intermediate 3. But a chain of 18 DFT points joins them, in steps of at most 0.45 Å for an atom and 0.15 Å for a bond, and in r²SCAN+rVV10 its top lies at +0.22 eV, against +0.63 eV for saddle 2.", "A separate search over sites and conformers found no product of this equation alone that lies more than 0.05 eV below this path's."], "states": {"about": "All of these are r²SCAN+rVV10's, unless a key names another method. An atom's number is its place in the cell, and a bonded neighbour is any atom within about 1.3 times the sum of the covalent radii, which at a saddle can be a mere contact. Energies count from the surface before the step, with any arriving gas far away. An imaginary wavenumber is from DFT's curvature along a direction that the optimiser's model gave, so its size is roughly a lower limit. Stiff vibrations are the harmonic ones above 1300 cm⁻¹, of the atoms around the reacting bonds alone. A slab's gap and edges are those of the whole thin slab at its k-points, surface states and underside included, so they aren't the material's own. Those points omit Γ, so they can overstate even the slab's gap, and serve only to compare states. Where a molecule has no bound empty level, its LUMO is a state of its box. The dipole is the whole cell's, and is positive where its positive end is on top. Bader's charges are left out where their basins were doubtful, and on a slab with covalent bonds between like atoms, where their signs can mislead. Hirshfeld's are on another scale, and are usually several times smaller. ", "in_order": [{"state": "the surface before the step", "is": "a minimum", "lengths_Å": {"Si49–Si42": 2.34}, "bonded_neighbours_Å": {"Si42": "Si49 2.34, Si37 2.36, Si34 2.36, Ge50 2.41", "Si49": "F73 1.59, F81 1.59, Si42 2.34, Ge41 2.38"}, "hirshfeld_charges_e": {"Si42": -0.01, "Si49": 0.35}, "gap_eV": {"r²SCAN+rVV10": 1.48, "HSE06-D3(BJ)": 1.9}, "band_edges_from_the_vacuum_eV": {"r²SCAN+rVV10": {"highest_filled": -7.05, "lowest_empty": -5.57}, "HSE06-D3(BJ)": {"highest_filled": -7.38, "lowest_empty": -5.48}}, "dipole_e_Å": -1.41}, {"state": "the arriving gas", "is": "a molecule of HF", "lengths_Å": {"F83–H84": 0.92}, "stiff_vibrations_per_cm": [4055], "bonded_neighbours_Å": {"F83": "H84 0.92", "H84": "F83 0.92"}, "hirshfeld_charges_e": {"F83": -0.22, "H84": 0.22}, "homo_lumo_gap_eV": {"r²SCAN+rVV10": 9.72, "HSE06-D3(BJ)": 10.73}}, {"state": "the path's start", "is": "a minimum", "energy_eV": -0.53, "lengths_Å": {"Si49–F83": 3.5, "Si42–H84": 3.22, "F83–H84": 0.95, "Si49–Si42": 2.34}, "stiff_vibrations_per_cm": [3418], "bonded_neighbours_Å": {"Si42": "Si49 2.34, Si34 2.36, Si37 2.36, Ge50 2.41", "Si49": "F73 1.58, F81 1.60, Si42 2.34, Ge41 2.37", "F83": "H84 0.95", "H84": "F83 0.95"}, "hirshfeld_charges_e": {"Si42": -0.01, "Si49": 0.35, "F83": -0.17, "H84": 0.15}, "gap_eV": {"r²SCAN+rVV10": 1.47, "HSE06-D3(BJ)": 1.89}, "dipole_e_Å": -1.3}, {"state": "intermediate 1", "is": "a minimum", "energy_eV": -0.16, "lengths_Å": {"Si49–F83": 1.76, "Si42–H84": 3.03, "F83–H84": 1.22, "Si49–Si42": 2.47}, "other_bonds_since_the_reactants": "F74–H84 formed"}, {"state": "saddle 1", "is": "a saddle", "energy_eV": 0.19, "lengths_Å": {"Si49–F83": 1.62, "Si42–H84": 3.16, "F83–H84": 1.64, "Si49–Si42": 3.28}, "angles_deg": {"H84–F83–Si49": 162, "Si42–Si49–F83": 67, "F83–H84–Si42": 71, "Si49–Si42–H84": 60}, "stiff_vibrations_per_cm": [3468], "bonded_neighbours_Å": {"Si42": "Ge50 2.34, Si34 2.36, Si37 2.36", "Si49": "F81 1.58, F73 1.59, F83 1.62, Ge41 2.41", "F83": "Si49 1.62", "H84": "F74 0.95"}, "hirshfeld_charges_e": {"Si42": -0.07, "Si49": 0.46, "F83": -0.14, "H84": 0.17}, "gap_eV": {"r²SCAN+rVV10": 1.02, "HSE06-D3(BJ)": 1.39}, "dipole_e_Å": -1.11, "other_bonds_since_the_reactants": "F74–H84 formed"}, {"state": "intermediate 2", "is": "a minimum", "energy_eV": 0.14, "lengths_Å": {"Si49–F83": 1.6, "Si42–H84": 3.15, "F83–H84": 1.83, "Si49–Si42": 3.66}, "other_bonds_since_the_reactants": "F74–H84 formed, and Ge50–F74 parted"}, {"state": "intermediate 3", "is": "a minimum", "energy_eV": 0.06, "lengths_Å": {"Si49–F83": 1.59, "Si42–H84": 3.74, "F83–H84": 3.85, "Si49–Si42": 3.54}, "other_bonds_since_the_reactants": "F74–H84 formed, and Ge50–F74 parted"}, {"state": "saddle 2", "is": "a saddle", "energy_eV": 0.63, "lengths_Å": {"Si49–F83": 1.59, "Si42–H84": 1.85, "F83–H84": 2.58, "Si49–Si42": 3.58}, "angles_deg": {"H84–F83–Si49": 94, "Si42–Si49–F83": 57, "F83–H84–Si42": 85, "Si49–Si42–H84": 61}, "imaginary_wavenumber_per_cm": 1072, "bonded_neighbours_Å": {"Si42": "H84 1.85, Si37 2.33, Si34 2.37, Ge50 2.37", "Si49": "F81 1.57, F73 1.58, F83 1.59, Ge41 2.37", "F83": "Si49 1.59", "H84": "F74 1.18, Si42 1.85"}, "hirshfeld_charges_e": {"Si42": -0.05, "Si49": 0.48, "F83": -0.15, "H84": 0.06}, "gap_eV": {"r²SCAN+rVV10": 1.35, "HSE06-D3(BJ)": 1.75}, "dipole_e_Å": -1.29, "other_bonds_since_the_reactants": "F74–H84 formed"}, {"state": "the path's end", "is": "a minimum", "energy_eV": -1.31, "lengths_Å": {"Si49–F83": 1.59, "Si42–H84": 1.49, "F83–H84": 2.4, "Si49–Si42": 3.82}, "stiff_vibrations_per_cm": [2179], "bonded_neighbours_Å": {"Si42": "H84 1.49, Si37 2.33, Si34 2.37, Ge50 2.38", "Si49": "F81 1.56, F73 1.58, F83 1.59, Ge41 2.38", "F83": "Si49 1.59", "H84": "Si42 1.49"}, "hirshfeld_charges_e": {"Si42": 0.06, "Si49": 0.5, "F83": -0.15, "H84": -0.08}, "gap_eV": {"r²SCAN+rVV10": 1.59, "HSE06-D3(BJ)": 2.0}, "dipole_e_Å": -1.42}]}, "structures": {"about": "Positions in Å of the reacting groups and the atoms that hold them, with the vacuum along +z. The minima and saddles are r²SCAN+rVV10's. The slab is periodic in its plane, so two bonded atoms may be printed a cell apart.", "the path's start": "Si34 5.55 8.36 12.61; Si37 8.24 5.52 12.42; Ge41 4.15 4.12 13.93; Si42 6.96 6.91 13.83; Si49 5.58 5.56 15.16; Ge50 8.86 7.75 15.05; F73 4.69 6.43 16.14; F74 8.32 8.16 16.73; F81 6.54 4.64 16.05; F83 6.12 8.93 15.93; H84 6.86 8.72 16.49", "saddle 1": "Si34 5.58 8.29 12.59; Si37 8.24 5.55 12.42; Ge41 4.22 4.10 14.09; Si42 6.76 6.69 13.87; Si49 4.88 5.22 16.12; Ge50 8.71 7.65 14.73; F73 3.64 6.21 16.21; F74 8.00 7.82 16.88; F81 4.71 4.11 17.22; F83 6.05 6.13 16.77; H84 7.27 7.21 16.94", "saddle 2": "Si34 5.58 8.27 12.62; Si37 8.26 5.50 12.41; Ge41 4.13 4.12 14.02; Si42 6.93 6.76 13.86; Si49 4.32 5.47 15.95; Ge50 8.88 7.72 14.79; F73 2.86 5.37 16.55; F74 7.77 7.53 16.45; F81 5.37 5.05 17.04; F83 4.51 7.02 15.67; H84 7.09 6.92 15.69", "the path's end": "Si34 5.53 8.28 12.62; Si37 8.33 5.55 12.34; Ge41 4.07 4.08 14.03; Si42 7.03 6.85 13.77; Si49 4.25 5.43 15.98; Ge50 8.79 7.75 15.10; F73 2.76 5.45 16.49; F74 8.24 8.18 16.70; F81 5.21 4.92 17.10; F83 4.60 6.96 15.68; H84 6.37 5.78 14.57"}, "run_times": ["search for the lowest product with the learned potential PET-MAD and D3(BJ), 2 runs (82 to 84 atoms): 313 to 315 s each on 16 vCPUs (AMD EPYC).", "relaxations with the learned potential PET-MAD and D3(BJ) (82 atoms): 127 s on 8 vCPUs (AMD EPYC).", "search for the step's paths with the learned potential PET-MAD and D3(BJ) (84 atoms): 2,594 s on 16 vCPUs (AMD EPYC).", "starts for a second search with the learned potential PET-MAD and D3(BJ) (84 atoms): 235 s on 8 vCPUs (AMD EPYC).", "searches for saddles and their ends with a learned potential, and not DFT (84 atoms): 54 s on one shared H100.", "single points on a second search's paths with the learned potential PET-MAD and D3(BJ) (84 atoms): 85 s on 4 vCPUs (AMD EPYC).", "first guesses at the step's saddles with the learned potential PET-MAD and D3(BJ) (84 atoms): 232 s on 16 vCPUs (Intel Xeon).", "relaxations with a learned potential, and not DFT (84 atoms): 48 s on one shared H100.", "checks of the proposed structures with the learned potential PET-MAD and D3(BJ) (84 atoms): 16 s on 8 vCPUs (AMD EPYC).", "single points of a molecule or a capped cluster in HSE06-D3(BJ), ωB97M-V, r²SCAN+rVV10, in a triple-zeta basis, in PySCF (2 atoms): 10 s on 8 vCPUs (AMD EPYC)."]}